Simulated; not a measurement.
{"formula": "Ti3Pt4Bi2Sb2", "space_group": "I-42m", "property": "electric field gradients and quadrupole couplings", "method": {"name": "r²SCAN", "program": "dft", "known_error": "In our tests on 74 crystals, 83 quadrupole couplings of various elements lay typically 10% from the measured ones, and within 25% four times in five, though small ones can be far off."}, "notes": ["The gradients are for atoms at rest. Vzz is the tensor's principal value of largest size. A coupling is the size of eQVzz/h, for the isotope's tabulated quadrupole moment Q (Stone, IAEA, INDC(NDS)-0833, 2021, and for Bi arXiv:2503.19488). A site's number counts its element's sites in the structure's order. The gradients are calculated with harder PAW data than usual, which can change the gradients at elements other than Bi by about a tenth.", "Spin–orbit coupling is left out, which can move the gradients at and beside Pt, Bi and Sb. In our tests it moved some heavy elements' by next to nothing, and Bi's in Bi₂Se₃ by over half."], "caution": "Some of these results are doubtful; see the notes after them.", "values": {"sites": {"Ti1": {"Vzz_1e21_V_per_m2": -2.16, "asymmetry": 0.0, "isotope": "49Ti", "quadrupole_coupling_size_MHz": 12.9, "highest_NQR_line_MHz": 2.77}, "Ti2": {"Vzz_1e21_V_per_m2": 1.01, "asymmetry": 0.0, "isotope": "49Ti", "quadrupole_coupling_size_MHz": 6.04, "highest_NQR_line_MHz": 1.3}, "Pt": {"Vzz_1e21_V_per_m2": null}, "Bi": {"Vzz_1e21_V_per_m2": 13.5, "asymmetry": 0.04, "Vzz_axis": "at right angles to c", "isotope": "209Bi", "quadrupole_coupling_size_MHz": 138, "highest_NQR_line_MHz": 23.0}, "Sb": {"Vzz_1e21_V_per_m2": -8.7, "asymmetry": 0.06, "isotope": "121Sb", "quadrupole_coupling_size_MHz": 114, "highest_NQR_line_MHz": 34.2}}}, "structure": {"cell": {"a": 6.258, "c": 12.417}, "sites": [["Ti", "2a", 0, 0, 0], ["Ti", "4d", 0, 0.5, 0.25], ["Pt", "8i", 0.2304, 0.2304, 0.1356], ["Bi", "4c", 0, 0.5, 0], ["Sb", "4e", 0, 0, 0.2688]], "relaxed_in": "r²SCAN", "starting_structure": "a calculated one from the Open Quantum Materials Database"}, "ground_state": {"method": "r²SCAN", "program": "dft", "energy_above_hull_meV_per_atom": 16, "magnetic_order": "none"}, "notes_on_the_results": {"notes": ["In 10²¹ V/m², Vzz comes out as −6.71 (asymmetry 0.96) at Pt. That isn't given as a value, since it's what is left of large parts that cancel, on which our codes have disagreed.", "Among the atoms of Bi, Vzz lies along 2 different directions.", "By Löwdin's projections, Bi's p orbital along the axis of Vzz holds 1.18 electrons, and the two across it 1.24 each on average. These counts move charge from anions to cations, so they compare only between sites with like neighbours, and to about 0.03 electron. In our tests an imbalance of under 0.2 electron followed the gradient poorly.", "Where the asymmetry is near 1, Vzz's sign and axis say little.", "The remaining notes are on the crystal's structure and ground state.", "Without spin–orbit coupling, a narrow gap in r²SCAN of a compound of Sb, Te, Hg or Tl can be too wide as well as too narrow."]}, "run_times": {"this_property": ["r²SCAN single point with electric field gradients (11 atoms, 147 k-points, 800 eV cutoff): 56 s on 4 vCPUs (AMD EPYC).", "r²SCAN single point (11 atoms, 147 k-points): 29 s on 4 vCPUs (AMD EPYC).", "Together these used 5.7 vCPU-minutes."]}}